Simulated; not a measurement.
{"formula": "Ni2AuZn8", "space_group": "C2/m", "property": "Mössbauer parameters", "of": {"nucleus": "197Au"}, "method": {"name": "r²SCAN", "program": "dft", "known_error": "Those of linear gold(I) were 11 to 38% too small, and those of square-planar gold(III) up to 1.9 mm/s off, most of all where the measured one is near zero."}, "notes": ["Spin–orbit coupling is left out, which can move the gradients at and beside Au. In our tests it moved some heavy elements' by next to nothing, and Bi's in Bi₂Se₃ by over half.", "The line was fitted to shifts from −1.47 to +2.45 mm/s, so one outside that range may be further off."], "values": {"sites": {"Au": {"isomer_shift_mm_per_s": null, "quadrupole_splitting_mm_per_s": -1.08, "Vzz_1e21_V_per_m2": -10.2, "asymmetry": 0.05, "Vzz_axis": "at 29° to its shortest bond (to Zn)"}}}, "structure": {"cell": {"a": 13.548, "b": 3.751, "c": 6.104, "beta": 108.23}, "sites": [["Ni", "4i", 0.2754, 0, 0.3547], ["Au", "2a", 0, 0, 0], ["Zn", "4i", 0.1068, 0, 0.4653], ["Zn", "4i", 0.1851, 0, 0.9126], ["Zn", "4i", 0.3509, 0, 0.7896], ["Zn", "4i", 0.4516, 0, 0.2796]], "relaxed_in": "r²SCAN", "starting_structure": "a calculated one from the Alexandria database"}, "ground_state": {"method": "r²SCAN", "program": "dft", "energy_above_hull_meV_per_atom": 40, "magnetic_order": "none"}, "notes_on_the_results": {"notes": ["The parameters are for atoms at rest. Velocities are for the γ ray of 77.3 keV. The splitting has the sign of eQVzz, for the ground level's tabulated quadrupole moment Q of +547 mb (Stone, IAEA, INDC(NDS)-0833, 2021).", "At Au the isomer shift comes out as +2.76 mm/s.", "By Löwdin's projections in the DFT code, Au's d orbitals hold 9.76 electrons, and dxy + dx²−y² − (dxz + dyz)/2 − dz² is +0.01, with z along the axis of Vzz. These counts move charge from anions to cations, so they compare only between sites with like neighbours, and to about 0.03 electron. A positive imbalance makes Vzz more positive, but uneven p orbitals, which aren't counted, often outweigh it.", "The isomer shift is against a source in Pt, from the density at the nucleus by a straight line that is fitted to the measured shifts of 12 sites. It misses those by nearly a fifth of their range, so the shift isn't given as a value."]}, "run_times": {"this_property": ["r²SCAN single point with electric field gradients (11 atoms, 1,440 k-points): 2.6 min on 4 vCPUs (Intel Xeon).", "r²SCAN single point with electric field gradients on a coarser k-mesh as a check (11 atoms, 640 k-points): 80 s on 4 vCPUs (Intel Xeon).", "r²SCAN single point (11 atoms, 640 k-points): 24 s on 16 vCPUs (AMD EPYC).", "Together these used 22 vCPU-minutes."]}}